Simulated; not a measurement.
{"material": "amorphous Al₀.₉Nb₀.₁O₁.₆ on GaN", "family": "amorphous insulators on GaN and silicon carbide", "design": {"channel": "GaN", "host": "Al", "guest": "Nb", "share": 0.1, "nitrogen": 0}, "what": "one periodic stack of amorphous Al₀.₉Nb₀.₁O₁.₆ and GaN(0001), with two interfaces", "formula": "Al43Ga120Nb5H18N120O86", "method": "Quenched from the melt with the learned potential PET-MAD, and partly relaxed in r²SCAN with the channel's inner planes held. The barriers use this stack's line-up, HSE06 edges for the channel, and dielectric-dependent PBE0 edges for the vibrating glass. The channel is two mirrored halves, whose backs are capped with hydrogen and face each other across a gap.", "check_against_measurements": {"summary": "Barriers for holes were compared with 18 photoemission values from three groups, mostly of simple oxides on GaN. A change of insulator within one group's values was 0.63 eV off, against 1.03 eV for predicting no change, but among the metal oxides alone it was hardly better than predicting no change. Barriers for electrons failed the same check (1.6 eV off, no better than no change), and oxynitrides, the interface's own dipole and the other properties are unchecked.", "properties": {"barrier for holes": {"bar": "missed, with an error in a change of 0.63 eV, where 0.5 was allowed and predicting no change gives 1.03", "least_change_taken_as_resolved": "0.65 eV"}}, "failed": {"barrier for electrons": "an error in a change of 1.63 eV, against a bar of 0.50 and 1.60 for predicting no change"}}, "known_limit": "Against 12 measured cases on GaN and SiC, ten of this method's conduction edges were within about 0.8 eV, as often high as low. MgO's was about 3 eV too low, and that of an oxide of Al and Ti 1.5 eV too high. So a change in the barrier for electrons between insulators was no better than predicting none.", "caveats": ["By our own rule, a cell is partly crystallised if its cations' strongest Bragg peak is over half a perfect crystal's. Glassy ones have 0.15 to 0.4 of it, and some lie between.", "The hybrid's gaps of these glasses can miss those of real films by about 2 eV either way. Silica's is 9.9 eV against a measured 8.9 (Afanas'ev and Stesmans, 2000), and MgO's barriers on GaN are 2.3 eV for holes and 0.1 for electrons, against a measured 1.2 and 2.8 (Supardan and colleagues, 2019)."], "against_photoemission": "This very pair wasn't compared. In the check's Al₂O₃ on GaN, the insulator's conduction edge over the channel's valence edge is 0.13 eV above the median of 3 series of measurements (whose values span 0.8 eV), and the barrier for holes is within 0.1 eV of the median of 2 series of measurements (whose values span 0.8 eV). This design may miss by another amount.", "quench_ps": 14.1, "partly_crystallised": false, "strongest_bragg_peak_of_the_cations": 0.219, "barriers_ev": {"electrons": 2.711, "holes": 1.058}, "r2scan_gap_at_one_k_point_ev": 1.816, "largest_force_left_ev_angstrom": 0.068, "structure_from_learned_potential": {"lattice_angstrom": [[9.567, 5.524, 0.0], [-9.567, 5.524, 0.0], [0.0, 0.0, 45.515]], "sites_fractional": [["Ga", 0.0034, 0.5051, 0.6133], ["Ga", 0.1719, 0.8384, 0.6152], ["Ga", 0.9938, 0.9986, 0.6174], ["Ga", 0.1646, 0.3293, 0.6192], ["Ga", 0.3365, 0.6681, 0.6147], ["Ga", 0.3277, 0.1664, 0.6155], ["Ga", 0.5068, 0.5038, 0.6168], ["Ga", 0.6677, 0.8344, 0.6159], ["Ga", 0.5064, 0.0018, 0.6143], ["Ga", 0.6665, 0.3355, 0.6168], ["Ga", 0.8376, 0.6653, 0.6133], ["Ga", 0.8314, 0.1754, 0.6197], ["N", 0.1711, 0.6717, 0.6011], ["N", 0.3388, 0.0041, 0.6021], ["N", 0.1603, 0.1643, 0.6021], ["N", 0.334, 0.4976, 0.6043], ["N", 0.5022, 0.8327, 0.6012], ["N", 0.4975, 0.3325, 0.6029], ["N", 0.6713, 0.6713, 0.6014], ["N", 0.8313, 0.0066, 0.604], ["N", 0.6685, 0.1712, 0.6018], ["N", 0.8328, 0.4956, 0.6003], ["N", 0.0043, 0.8383, 0.6025], ["N", 0.0018, 0.334, 0.6033], ["Ga", 0.1674, 0.6675, 0.5586], ["Ga", 0.3344, 0.0009, 0.5592], ["Ga", 0.1654, 0.1665, 0.5596], ["Ga", 0.3329, 0.4985, 0.5602], ["Ga", 0.5005, 0.8333, 0.5587], ["Ga", 0.5, 0.333, 0.5597], ["Ga", 0.6669, 0.6674, 0.559], ["Ga", 0.8332, 0.0018, 0.5602], ["Ga", 0.668, 0.168, 0.5594], ["Ga", 0.8326, 0.4984, 0.5583], ["Ga", 0.0009, 0.8348, 0.5592], ["Ga", 0.0, 0.332, 0.5601], ["N", 0.0, 0.5, 0.5453], ["N", 0.1667, 0.8333, 0.5453], ["N", 0.0, 0.0, 0.5453], ["N", 0.1667, 0.3333, 0.5453], ["N", 0.3333, 0.6667, 0.5453], ["N", 0.3333, 0.1667, 0.5453], ["N", 0.5, 0.5, 0.5453], ["N", 0.6667, 0.8333, 0.5453], ["N", 0.5, 0.0, 0.5453], ["N", 0.6667, 0.3333, 0.5453], ["N", 0.8333, 0.6667, 0.5453], ["N", 0.8333, 0.1667, 0.5453], ["Ga", 0.0, 0.5, 0.5023], ["Ga", 0.1667, 0.8333, 0.5023], ["Ga", 0.0, 0.0, 0.5023], ["Ga", 0.1667, 0.3333, 0.5023], ["Ga", 0.3333, 0.6667, 0.5023], ["Ga", 0.3333, 0.1667, 0.5023], ["Ga", 0.5, 0.5, 0.5023], ["Ga", 0.6667, 0.8333, 0.5023], ["Ga", 0.5, 0.0, 0.5023], ["Ga", 0.6667, 0.3333, 0.5023], ["Ga", 0.8333, 0.6667, 0.5023], ["Ga", 0.8333, 0.1667, 0.5023], ["N", 0.1667, 0.6667, 0.4883], ["N", 0.3333, 1.0, 0.4883], ["N", 0.1667, 0.1667, 0.4883], ["N", 0.3333, 0.5, 0.4883], ["N", 0.5, 0.8333, 0.4883], ["N", 0.5, 0.3333, 0.4883], ["N", 0.6667, 0.6667, 0.4883], ["N", 0.8333, 1.0, 0.4883], ["N", 0.6667, 0.1667, 0.4883], ["N", 0.8333, 0.5, 0.4883], ["N", 0.0, 0.8333, 0.4883], ["N", 1.0, 0.3333, 0.4883], ["Ga", 0.1667, 0.6667, 0.4453], ["Ga", 0.3333, 1.0, 0.4453], ["Ga", 0.1667, 0.1667, 0.4453], ["Ga", 0.3333, 0.5, 0.4453], ["Ga", 0.5, 0.8333, 0.4453], ["Ga", 0.5, 0.3333, 0.4453], ["Ga", 0.6667, 0.6667, 0.4453], ["Ga", 0.8333, 1.0, 0.4453], ["Ga", 0.6667, 0.1667, 0.4453], ["Ga", 0.8333, 0.5, 0.4453], ["Ga", 0.0, 0.8333, 0.4453], ["Ga", 1.0, 0.3333, 0.4453], ["N", 0.0, 0.5, 0.4312], ["N", 0.1667, 0.8333, 0.4312], ["N", 0.0, 0.0, 0.4312], ["N", 0.1667, 0.3333, 0.4312], ["N", 0.3333, 0.6667, 0.4312], ["N", 0.3333, 0.1667, 0.4312], ["N", 0.5, 0.5, 0.4312], ["N", 0.6667, 0.8333, 0.4312], ["N", 0.5, 0.0, 0.4312], ["N", 0.6667, 0.3333, 0.4312], ["N", 0.8333, 0.6667, 0.4312], ["N", 0.8333, 0.1667, 0.4312], ["Ga", 0.0, 0.5, 0.3882], ["Ga", 0.1667, 0.8333, 0.3882], ["Ga", 0.0, 0.0, 0.3882], ["Ga", 0.1667, 0.3333, 0.3882], ["Ga", 0.3333, 0.6667, 0.3882], ["Ga", 0.3333, 0.1667, 0.3882], ["Ga", 0.5, 0.5, 0.3882], ["Ga", 0.6667, 0.8333, 0.3882], ["Ga", 0.5, 0.0, 0.3882], ["Ga", 0.6667, 0.3333, 0.3882], ["Ga", 0.8333, 0.6667, 0.3882], ["Ga", 0.8333, 0.1667, 0.3882], ["N", 0.1667, 0.6667, 0.3741], ["N", 0.3333, 1.0, 0.3741], ["N", 0.1667, 0.1667, 0.3741], ["N", 0.3333, 0.5, 0.3741], ["N", 0.5, 0.8333, 0.3741], ["N", 0.5, 0.3333, 0.3741], ["N", 0.6667, 0.6667, 0.3741], ["N", 0.8333, 1.0, 0.3741], ["N", 0.6667, 0.1667, 0.3741], ["N", 0.8333, 0.5, 0.3741], ["N", 0.0, 0.8333, 0.3741], ["N", 1.0, 0.3333, 0.3741], ["H", 0.3333, 1.0, 0.3517], ["H", 0.1667, 0.1667, 0.3517], ["H", 0.3333, 0.5, 0.3517], ["H", 0.5, 0.8333, 0.3517], ["H", 0.6667, 0.6667, 0.3517], ["H", 0.6667, 0.1667, 0.3517], ["H", 0.8333, 0.5, 0.3517], ["H", 0.0, 0.8333, 0.3517], ["H", 1.0, 0.3333, 0.3517], ["Ga", 0.0095, 0.5025, 0.002], ["Ga", 0.17, 0.8338, 0.0017], ["Ga", 0.9976, 0.0011, 0.9991], ["Ga", 0.1744, 0.3351, 0.0003], ["Ga", 0.3406, 0.6679, 0.0008], ["Ga", 0.3347, 0.1677, 0.0028], ["Ga", 0.5118, 0.5013, 0.9945], ["Ga", 0.6686, 0.8329, 0.0015], ["Ga", 0.5051, 0.003, 0.0012], ["Ga", 0.6811, 0.3409, 0.9973], ["Ga", 0.8396, 0.6716, 0.0015], ["Ga", 0.841, 0.171, 0.0001], ["N", 0.1745, 0.6695, 0.0149], ["N", 0.3378, 0.0009, 0.0149], ["N", 0.1653, 0.1636, 0.015], ["N", 0.346, 0.5039, 0.0126], ["N", 0.5035, 0.836, 0.0145], ["N", 0.5086, 0.3354, 0.012], ["N", 0.6682, 0.6659, 0.0141], ["N", 0.8328, 0.0017, 0.0147], ["N", 0.6722, 0.171, 0.0129], ["N", 0.8428, 0.5056, 0.0146], ["N", 0.0065, 0.8394, 0.0141], ["N", 0.0079, 0.3357, 0.015], ["Ga", 0.1677, 0.6668, 0.0576], ["Ga", 0.334, 0.0, 0.0576], ["Ga", 0.1655, 0.1658, 0.0574], ["Ga", 0.336, 0.5004, 0.0561], ["Ga", 0.5005, 0.8336, 0.0574], ["Ga", 0.5025, 0.3353, 0.0559], ["Ga", 0.6657, 0.6655, 0.0567], ["Ga", 0.8335, 0.0004, 0.0572], ["Ga", 0.6678, 0.1681, 0.0565], ["Ga", 0.8342, 0.5004, 0.0572], ["Ga", 0.0007, 0.8347, 0.0571], ["Ga", 0.0012, 0.3334, 0.0574], ["N", 0.0, 0.5, 0.0711], ["N", 0.1667, 0.8333, 0.0711], ["N", 0.0, 0.0, 0.0711], ["N", 0.1667, 0.3333, 0.0711], ["N", 0.3333, 0.6667, 0.0711], ["N", 0.3333, 0.1667, 0.0711], ["N", 0.5, 0.5, 0.0711], ["N", 0.6667, 0.8333, 0.0711], ["N", 0.5, 0.0, 0.0711], ["N", 0.6667, 0.3333, 0.0711], ["N", 0.8333, 0.6667, 0.0711], ["N", 0.8333, 0.1667, 0.0711], ["Ga", 0.0, 0.5, 0.1141], ["Ga", 0.1667, 0.8333, 0.1141], ["Ga", 0.0, 0.0, 0.1141], ["Ga", 0.1667, 0.3333, 0.1141], ["Ga", 0.3333, 0.6667, 0.1141], ["Ga", 0.3333, 0.1667, 0.1141], ["Ga", 0.5, 0.5, 0.1141], ["Ga", 0.6667, 0.8333, 0.1141], ["Ga", 0.5, 0.0, 0.1141], ["Ga", 0.6667, 0.3333, 0.1141], ["Ga", 0.8333, 0.6667, 0.1141], ["Ga", 0.8333, 0.1667, 0.1141], ["N", 0.1667, 0.6667, 0.1282], ["N", 0.3333, 1.0, 0.1282], ["N", 0.1667, 0.1667, 0.1282], ["N", 0.3333, 0.5, 0.1282], ["N", 0.5, 0.8333, 0.1282], ["N", 0.5, 0.3333, 0.1282], ["N", 0.6667, 0.6667, 0.1282], ["N", 0.8333, 1.0, 0.1282], ["N", 0.6667, 0.1667, 0.1282], ["N", 0.8333, 0.5, 0.1282], ["N", 0.0, 0.8333, 0.1282], ["N", 1.0, 0.3333, 0.1282], ["Ga", 0.1667, 0.6667, 0.1712], ["Ga", 0.3333, 1.0, 0.1712], ["Ga", 0.1667, 0.1667, 0.1712], ["Ga", 0.3333, 0.5, 0.1712], ["Ga", 0.5, 0.8333, 0.1712], ["Ga", 0.5, 0.3333, 0.1712], ["Ga", 0.6667, 0.6667, 0.1712], ["Ga", 0.8333, 1.0, 0.1712], ["Ga", 0.6667, 0.1667, 0.1712], ["Ga", 0.8333, 0.5, 0.1712], ["Ga", 0.0, 0.8333, 0.1712], ["Ga", 1.0, 0.3333, 0.1712], ["N", 0.0, 0.5, 0.1852], ["N", 0.1667, 0.8333, 0.1852], ["N", 0.0, 0.0, 0.1852], ["N", 0.1667, 0.3333, 0.1852], ["N", 0.3333, 0.6667, 0.1852], ["N", 0.3333, 0.1667, 0.1852], ["N", 0.5, 0.5, 0.1852], ["N", 0.6667, 0.8333, 0.1852], ["N", 0.5, 0.0, 0.1852], ["N", 0.6667, 0.3333, 0.1852], ["N", 0.8333, 0.6667, 0.1852], ["N", 0.8333, 0.1667, 0.1852], ["Ga", 0.0, 0.5, 0.2282], ["Ga", 0.1667, 0.8333, 0.2282], ["Ga", 0.0, 0.0, 0.2282], ["Ga", 0.1667, 0.3333, 0.2282], ["Ga", 0.3333, 0.6667, 0.2282], ["Ga", 0.3333, 0.1667, 0.2282], ["Ga", 0.5, 0.5, 0.2282], ["Ga", 0.6667, 0.8333, 0.2282], ["Ga", 0.5, 0.0, 0.2282], ["Ga", 0.6667, 0.3333, 0.2282], ["Ga", 0.8333, 0.6667, 0.2282], ["Ga", 0.8333, 0.1667, 0.2282], ["N", 0.1667, 0.6667, 0.2423], ["N", 0.3333, 1.0, 0.2423], ["N", 0.1667, 0.1667, 0.2423], ["N", 0.3333, 0.5, 0.2423], ["N", 0.5, 0.8333, 0.2423], ["N", 0.5, 0.3333, 0.2423], ["N", 0.6667, 0.6667, 0.2423], ["N", 0.8333, 1.0, 0.2423], ["N", 0.6667, 0.1667, 0.2423], ["N", 0.8333, 0.5, 0.2423], ["N", 0.0, 0.8333, 0.2423], ["N", 1.0, 0.3333, 0.2423], ["H", 0.3333, 1.0, 0.2647], ["H", 0.1667, 0.1667, 0.2647], ["H", 0.3333, 0.5, 0.2647], ["H", 0.5, 0.8333, 0.2647], ["H", 0.6667, 0.6667, 0.2647], ["H", 0.6667, 0.1667, 0.2647], ["H", 0.8333, 0.5, 0.2647], ["H", 0.0, 0.8333, 0.2647], ["H", 1.0, 0.3333, 0.2647], ["Al", 0.0198, 0.6685, 0.8951], ["O", 0.1593, 0.9862, 0.6998], ["O", 0.9471, 0.2819, 0.912], ["O", 0.3367, 0.6737, 0.8572], ["Al", 0.6921, 0.6356, 0.7659], ["Al", 0.7134, 0.7976, 0.8285], ["Al", 0.757, 0.54, 0.9378], ["O", 0.5671, 0.5254, 0.6548], ["O", 0.8716, 0.8857, 0.8518], ["Al", 0.1248, 0.1125, 0.6765], ["O", 0.5047, 0.1993, 0.7548], ["O", 0.7782, 0.96, 0.7116], ["O", 0.3345, 0.9325, 0.7397], ["O", 0.7727, 0.7199, 0.6955], ["O", 0.6492, 0.4433, 0.9062], ["O", 0.2085, 0.8393, 0.6559], ["O", 0.3313, 0.4852, 0.7023], ["Al", 0.2895, 0.6831, 0.819], ["Al", 0.8991, 0.3858, 0.6758], ["Al", 0.214, 0.9759, 0.8814], ["O", 0.1589, 0.3466, 0.8662], ["O", 0.1873, 0.767, 0.8178], ["O", 0.7354, 0.4971, 0.7574], ["O", 0.8731, 0.383, 0.8631], ["O", 0.6107, 0.0019, 0.7586], ["O", 0.0032, 0.5076, 0.7596], ["O", 0.4347, 0.843, 0.8097], ["O", 0.9431, 0.9893, 0.9598], ["O", 0.8141, 0.2163, 0.6596], ["Al", 0.5053, 0.4698, 0.9168], ["O", 0.4986, 0.8668, 0.9063], ["O", 0.4739, 0.5953, 0.9027], ["O", 0.0734, 0.8055, 0.7547], ["O", 0.6596, 0.6405, 0.8042], ["Nb", 0.9183, 0.2499, 0.8692], ["O", 0.7123, 0.9151, 0.8006], ["O", 0.1965, 0.5018, 0.8098], ["O", 0.9266, 0.0978, 0.7612], ["O", 0.8907, 0.6184, 0.8674], ["O", 0.7848, 0.7164, 0.9126], ["Al", 0.6342, 0.3438, 0.7341], ["O", 0.9601, 0.1594, 0.8383], ["O", 0.0248, 0.3985, 0.7019], ["O", 0.9072, 0.5249, 0.9183], ["O", 0.5715, 0.4265, 0.71], ["Al", 0.8038, 0.8802, 0.6812], ["O", 0.4677, 0.841, 0.708], ["O", 0.3471, 0.6929, 0.9587], ["O", 0.191, 0.6987, 0.9066], ["O", 0.6656, 0.6392, 0.8572], ["Al", 0.0217, 0.0404, 0.8379], ["O", 0.2045, 0.3231, 0.9623], ["O", 0.3841, 0.3556, 0.7545], ["O", 0.7851, 0.3365, 0.7993], ["Al", 0.4882, 0.6377, 0.8661], ["O", 0.7938, 0.9672, 0.9156], ["O", 0.173, 0.0962, 0.863], ["O", 0.3066, 0.1282, 0.9627], ["O", 0.1469, 0.2852, 0.6587], ["O", 0.5582, 0.4923, 0.9549], ["Al", 0.1589, 0.4976, 0.7708], ["O", 0.2697, 0.1207, 0.6542], ["Nb", 0.3506, 0.2213, 0.782], ["Al", 0.624, 0.1686, 0.6764], ["O", 0.4813, 0.9803, 0.9597], ["Al", 0.669, 0.9371, 0.8875], ["Al", 0.3249, 0.7686, 0.7321], ["Al", 0.3447, 0.7974, 0.8829], ["O", 0.645, 0.8201, 0.9602], ["Al", 0.1893, 0.9596, 0.7363], ["O", 0.3494, 0.3079, 0.9102], ["O", 0.5454, 0.0022, 0.6542], ["O", 0.6698, 0.3339, 0.6579], ["Al", 0.5061, 0.8379, 0.6718], ["Nb", 0.7662, 0.9416, 0.7526], ["O", 0.6072, 0.8232, 0.8573], ["Al", 0.6315, 0.2762, 0.8174], ["Al", 0.0964, 0.1897, 0.7469], ["O", 0.0268, 0.9484, 0.8074], ["O", 0.8593, 0.4934, 0.7004], ["O", 0.0928, 0.1489, 0.9167], ["Nb", 0.0706, 0.8175, 0.795], ["O", 0.0386, 0.524, 0.6537], ["O", 0.1468, 0.3604, 0.7526], ["O", 0.3241, 0.9242, 0.8614], ["Al", 0.0111, 0.532, 0.7216], ["Al", 0.2915, 0.0005, 0.6763], ["O", 0.915, 0.6456, 0.8012], ["O", 0.0481, 0.8381, 0.8901], ["Al", 0.5056, 0.8378, 0.9448], ["Al", 0.804, 0.8316, 0.9413], ["Al", 0.8409, 0.7456, 0.8757], ["O", 0.4515, 0.0846, 0.6937], ["O", 0.8356, 0.6929, 0.962], ["Al", 0.5163, 0.066, 0.7331], ["O", 0.8693, 0.2061, 0.9603], ["Al", 0.241, 0.2183, 0.9411], ["Al", 0.9003, 0.3741, 0.9412], ["O", 0.3178, 0.0255, 0.9117], ["O", 0.5188, 0.3415, 0.8041], ["Al", 0.5957, 0.9786, 0.7976], ["O", 0.822, 0.8124, 0.7595], ["O", 0.3463, 0.6978, 0.6556], ["O", 0.169, 0.6779, 0.7079], ["O", 0.7532, 0.3857, 0.9589], ["Al", 0.3682, 0.9541, 0.8226], ["O", 0.9617, 0.9837, 0.6593], ["O", 0.8591, 0.6326, 0.6512], ["O", 0.5631, 0.6347, 0.7447], ["Al", 0.2403, 0.39, 0.8304], ["Al", 0.2026, 0.2404, 0.8864], ["Al", 0.861, 0.4905, 0.7812], ["O", 0.6793, 0.2228, 0.7148], ["Al", 0.7592, 0.4485, 0.8764], ["Al", 0.1618, 0.3622, 0.6958], ["O", 0.7374, 0.1062, 0.8743], ["Al", 0.1847, 0.677, 0.6693], ["O", 0.6561, 0.8335, 0.6574], ["O", 0.4197, 0.4896, 0.8405], ["Nb", 0.7127, 0.5479, 0.6788], ["Al", 0.5817, 0.4951, 0.8302], ["Al", 0.4514, 0.4845, 0.726], ["O", 0.1912, 0.8251, 0.9604], ["O", 0.2947, 0.0277, 0.7998], ["Al", 0.3303, 0.9928, 0.9472], ["O", 0.1027, 0.1891, 0.7084], ["O", 0.052, 0.5111, 0.9613], ["O", 0.2868, 0.6667, 0.7631], ["O", 0.1839, 0.095, 0.7554], ["O", 0.2339, 0.2546, 0.8086], ["O", 0.555, 0.0934, 0.8188], ["Al", 0.185, 0.6695, 0.9458], ["O", 0.6385, 0.3807, 0.8481], ["Al", 0.9333, 0.1233, 0.934]]}, "structure_after_r2scan": {"lattice_angstrom": [[9.567, 5.524, 0.0], [-9.567, 5.524, 0.0], [0.0, 0.0, 45.515]], "sites_fractional": [["Ga", 0.0006, 0.5025, 0.6133], ["Ga", 0.1696, 0.8367, 0.6152], ["Ga", 0.9907, 0.9963, 0.6175], ["Ga", 0.1619, 0.3269, 0.6195], ["Ga", 0.3338, 0.6663, 0.6147], ["Ga", 0.3244, 0.1643, 0.6158], ["Ga", 0.5042, 0.5018, 0.6171], ["Ga", 0.6652, 0.8327, 0.616], ["Ga", 0.5044, 0.0004, 0.6145], ["Ga", 0.6632, 0.3328, 0.617], ["Ga", 0.8349, 0.6629, 0.6138], ["Ga", 0.829, 0.1737, 0.6197], ["N", 0.1685, 0.6699, 0.6011], ["N", 0.3367, 0.0026, 0.6022], ["N", 0.1575, 0.1622, 0.6022], ["N", 0.3317, 0.4959, 0.6044], ["N", 0.5, 0.8313, 0.6012], ["N", 0.4946, 0.3305, 0.603], ["N", 0.6694, 0.6696, 0.6016], ["N", 0.829, 0.0049, 0.6039], ["N", 0.6665, 0.1695, 0.6018], ["N", 0.8302, 0.4933, 0.6004], ["N", 0.0017, 0.8361, 0.6026], ["N", 0.9998, 0.3322, 0.6032], ["Ga", 0.1671, 0.6674, 0.5586], ["Ga", 0.3343, 0.0009, 0.5593], ["Ga", 0.165, 0.1663, 0.5597], ["Ga", 0.3327, 0.4982, 0.5603], ["Ga", 0.5004, 0.8332, 0.5588], ["Ga", 0.4996, 0.3328, 0.5599], ["Ga", 0.6667, 0.6672, 0.5592], ["Ga", 0.833, 0.0017, 0.5603], ["Ga", 0.6678, 0.1679, 0.5595], ["Ga", 0.8324, 0.4982, 0.5585], ["Ga", 0.0006, 0.8346, 0.5594], ["Ga", 0.9999, 0.3318, 0.5602], ["N", 0.0, 0.5, 0.5453], ["N", 0.1667, 0.8333, 0.5453], ["N", 0.0, 0.0, 0.5453], ["N", 0.1667, 0.3333, 0.5453], ["N", 0.3333, 0.6667, 0.5453], ["N", 0.3333, 0.1667, 0.5453], ["N", 0.5, 0.5, 0.5453], ["N", 0.6667, 0.8333, 0.5453], ["N", 0.5, 0.0, 0.5453], ["N", 0.6667, 0.3333, 0.5453], ["N", 0.8333, 0.6667, 0.5453], ["N", 0.8333, 0.1667, 0.5453], ["Ga", 0.0, 0.5, 0.5023], ["Ga", 0.1667, 0.8333, 0.5023], ["Ga", 0.0, 0.0, 0.5023], ["Ga", 0.1667, 0.3333, 0.5023], ["Ga", 0.3333, 0.6667, 0.5023], ["Ga", 0.3333, 0.1667, 0.5023], ["Ga", 0.5, 0.5, 0.5023], ["Ga", 0.6667, 0.8333, 0.5023], ["Ga", 0.5, 0.0, 0.5023], ["Ga", 0.6667, 0.3333, 0.5023], ["Ga", 0.8333, 0.6667, 0.5023], ["Ga", 0.8333, 0.1667, 0.5023], ["N", 0.1667, 0.6667, 0.4883], ["N", 0.3333, 1.0, 0.4883], ["N", 0.1667, 0.1667, 0.4883], ["N", 0.3333, 0.5, 0.4883], ["N", 0.5, 0.8333, 0.4883], ["N", 0.5, 0.3333, 0.4883], ["N", 0.6667, 0.6667, 0.4883], ["N", 0.8333, 1.0, 0.4883], ["N", 0.6667, 0.1667, 0.4883], ["N", 0.8333, 0.5, 0.4883], ["N", 0.0, 0.8333, 0.4883], ["N", 1.0, 0.3333, 0.4883], ["Ga", 0.1667, 0.6667, 0.4453], ["Ga", 0.3333, 1.0, 0.4453], ["Ga", 0.1667, 0.1667, 0.4453], ["Ga", 0.3333, 0.5, 0.4453], ["Ga", 0.5, 0.8333, 0.4453], ["Ga", 0.5, 0.3333, 0.4453], ["Ga", 0.6667, 0.6667, 0.4453], ["Ga", 0.8333, 1.0, 0.4453], ["Ga", 0.6667, 0.1667, 0.4453], ["Ga", 0.8333, 0.5, 0.4453], ["Ga", 0.0, 0.8333, 0.4453], ["Ga", 1.0, 0.3333, 0.4453], ["N", 0.0, 0.5, 0.4312], ["N", 0.1667, 0.8333, 0.4312], ["N", 0.0, 0.0, 0.4312], ["N", 0.1667, 0.3333, 0.4312], ["N", 0.3333, 0.6667, 0.4312], ["N", 0.3333, 0.1667, 0.4312], ["N", 0.5, 0.5, 0.4312], ["N", 0.6667, 0.8333, 0.4312], ["N", 0.5, 0.0, 0.4312], ["N", 0.6667, 0.3333, 0.4312], ["N", 0.8333, 0.6667, 0.4312], ["N", 0.8333, 0.1667, 0.4312], ["Ga", 0.0, 0.5, 0.3882], ["Ga", 0.1667, 0.8333, 0.3882], ["Ga", 0.0, 0.0, 0.3882], ["Ga", 0.1667, 0.3333, 0.3882], ["Ga", 0.3333, 0.6667, 0.3882], ["Ga", 0.3333, 0.1667, 0.3882], ["Ga", 0.5, 0.5, 0.3882], ["Ga", 0.6667, 0.8333, 0.3882], ["Ga", 0.5, 0.0, 0.3882], ["Ga", 0.6667, 0.3333, 0.3882], ["Ga", 0.8333, 0.6667, 0.3882], ["Ga", 0.8333, 0.1667, 0.3882], ["N", 0.1667, 0.6667, 0.3741], ["N", 0.3333, 1.0, 0.3741], ["N", 0.1667, 0.1667, 0.3741], ["N", 0.3333, 0.5, 0.3741], ["N", 0.5, 0.8333, 0.3741], ["N", 0.5, 0.3333, 0.3741], ["N", 0.6667, 0.6667, 0.3741], ["N", 0.8333, 1.0, 0.3741], ["N", 0.6667, 0.1667, 0.3741], ["N", 0.8333, 0.5, 0.3741], ["N", 0.0, 0.8333, 0.3741], ["N", 1.0, 0.3333, 0.3741], ["H", 0.3333, 1.0, 0.3517], ["H", 0.1667, 0.1667, 0.3517], ["H", 0.3333, 0.5, 0.3517], ["H", 0.5, 0.8333, 0.3517], ["H", 0.6667, 0.6667, 0.3517], ["H", 0.6667, 0.1667, 0.3517], ["H", 0.8333, 0.5, 0.3517], ["H", 0.0, 0.8333, 0.3517], ["H", 1.0, 0.3333, 0.3517], ["Ga", 0.0046, 0.5, 0.0018], ["Ga", 0.1664, 0.8321, 0.0017], ["Ga", 0.9929, 0.9987, 0.9989], ["Ga", 0.1701, 0.333, 0.0002], ["Ga", 0.3362, 0.6659, 0.0008], ["Ga", 0.3301, 0.1657, 0.0026], ["Ga", 0.5078, 0.4997, 0.9949], ["Ga", 0.6644, 0.8309, 0.0015], ["Ga", 0.501, 0.0013, 0.001], ["Ga", 0.6762, 0.3385, 0.9976], ["Ga", 0.8354, 0.6694, 0.0014], ["Ga", 0.8369, 0.169, 0.0003], ["N", 0.1703, 0.6673, 0.0148], ["N", 0.3342, 0.9994, 0.0148], ["N", 0.1613, 0.1616, 0.015], ["N", 0.3418, 0.5018, 0.0126], ["N", 0.4996, 0.8344, 0.0146], ["N", 0.5044, 0.3333, 0.0122], ["N", 0.6648, 0.6645, 0.0143], ["N", 0.8291, 0.9998, 0.0147], ["N", 0.6683, 0.169, 0.0131], ["N", 0.8388, 0.5035, 0.0147], ["N", 0.0028, 0.8376, 0.014], ["N", 0.0043, 0.3343, 0.015], ["Ga", 0.1672, 0.6666, 0.0575], ["Ga", 0.3336, 0.9999, 0.0575], ["Ga", 0.1649, 0.1655, 0.0573], ["Ga", 0.3356, 0.5002, 0.0561], ["Ga", 0.5001, 0.8335, 0.0573], ["Ga", 0.5018, 0.3348, 0.0559], ["Ga", 0.6653, 0.6654, 0.0568], ["Ga", 0.8331, 0.0002, 0.0572], ["Ga", 0.6672, 0.1677, 0.0565], ["Ga", 0.8338, 0.5004, 0.0571], ["Ga", 0.0003, 0.8346, 0.057], ["Ga", 0.0009, 0.3333, 0.0573], ["N", 0.0, 0.5, 0.0711], ["N", 0.1667, 0.8333, 0.0711], ["N", 0.0, 0.0, 0.0711], ["N", 0.1667, 0.3333, 0.0711], ["N", 0.3333, 0.6667, 0.0711], ["N", 0.3333, 0.1667, 0.0711], ["N", 0.5, 0.5, 0.0711], ["N", 0.6667, 0.8333, 0.0711], ["N", 0.5, 0.0, 0.0711], ["N", 0.6667, 0.3333, 0.0711], ["N", 0.8333, 0.6667, 0.0711], ["N", 0.8333, 0.1667, 0.0711], ["Ga", 0.0, 0.5, 0.1141], ["Ga", 0.1667, 0.8333, 0.1141], ["Ga", 0.0, 0.0, 0.1141], ["Ga", 0.1667, 0.3333, 0.1141], ["Ga", 0.3333, 0.6667, 0.1141], ["Ga", 0.3333, 0.1667, 0.1141], ["Ga", 0.5, 0.5, 0.1141], ["Ga", 0.6667, 0.8333, 0.1141], ["Ga", 0.5, 0.0, 0.1141], ["Ga", 0.6667, 0.3333, 0.1141], ["Ga", 0.8333, 0.6667, 0.1141], ["Ga", 0.8333, 0.1667, 0.1141], ["N", 0.1667, 0.6667, 0.1282], ["N", 0.3333, 1.0, 0.1282], ["N", 0.1667, 0.1667, 0.1282], ["N", 0.3333, 0.5, 0.1282], ["N", 0.5, 0.8333, 0.1282], ["N", 0.5, 0.3333, 0.1282], ["N", 0.6667, 0.6667, 0.1282], ["N", 0.8333, 1.0, 0.1282], ["N", 0.6667, 0.1667, 0.1282], ["N", 0.8333, 0.5, 0.1282], ["N", 0.0, 0.8333, 0.1282], ["N", 1.0, 0.3333, 0.1282], ["Ga", 0.1667, 0.6667, 0.1712], ["Ga", 0.3333, 1.0, 0.1712], ["Ga", 0.1667, 0.1667, 0.1712], ["Ga", 0.3333, 0.5, 0.1712], ["Ga", 0.5, 0.8333, 0.1712], ["Ga", 0.5, 0.3333, 0.1712], ["Ga", 0.6667, 0.6667, 0.1712], ["Ga", 0.8333, 1.0, 0.1712], ["Ga", 0.6667, 0.1667, 0.1712], ["Ga", 0.8333, 0.5, 0.1712], ["Ga", 0.0, 0.8333, 0.1712], ["Ga", 1.0, 0.3333, 0.1712], ["N", 0.0, 0.5, 0.1852], ["N", 0.1667, 0.8333, 0.1852], ["N", 0.0, 0.0, 0.1852], ["N", 0.1667, 0.3333, 0.1852], ["N", 0.3333, 0.6667, 0.1852], ["N", 0.3333, 0.1667, 0.1852], ["N", 0.5, 0.5, 0.1852], ["N", 0.6667, 0.8333, 0.1852], ["N", 0.5, 0.0, 0.1852], ["N", 0.6667, 0.3333, 0.1852], ["N", 0.8333, 0.6667, 0.1852], ["N", 0.8333, 0.1667, 0.1852], ["Ga", 0.0, 0.5, 0.2282], ["Ga", 0.1667, 0.8333, 0.2282], ["Ga", 0.0, 0.0, 0.2282], ["Ga", 0.1667, 0.3333, 0.2282], ["Ga", 0.3333, 0.6667, 0.2282], ["Ga", 0.3333, 0.1667, 0.2282], ["Ga", 0.5, 0.5, 0.2282], ["Ga", 0.6667, 0.8333, 0.2282], ["Ga", 0.5, 0.0, 0.2282], ["Ga", 0.6667, 0.3333, 0.2282], ["Ga", 0.8333, 0.6667, 0.2282], ["Ga", 0.8333, 0.1667, 0.2282], ["N", 0.1667, 0.6667, 0.2423], ["N", 0.3333, 1.0, 0.2423], ["N", 0.1667, 0.1667, 0.2423], ["N", 0.3333, 0.5, 0.2423], ["N", 0.5, 0.8333, 0.2423], ["N", 0.5, 0.3333, 0.2423], ["N", 0.6667, 0.6667, 0.2423], ["N", 0.8333, 1.0, 0.2423], ["N", 0.6667, 0.1667, 0.2423], ["N", 0.8333, 0.5, 0.2423], ["N", 0.0, 0.8333, 0.2423], ["N", 1.0, 0.3333, 0.2423], ["H", 0.3333, 1.0, 0.2647], ["H", 0.1667, 0.1667, 0.2647], ["H", 0.3333, 0.5, 0.2647], ["H", 0.5, 0.8333, 0.2647], ["H", 0.6667, 0.6667, 0.2647], ["H", 0.6667, 0.1667, 0.2647], ["H", 0.8333, 0.5, 0.2647], ["H", 0.0, 0.8333, 0.2647], ["H", 1.0, 0.3333, 0.2647], ["Al", 0.0057, 0.6596, 0.8949], ["O", 0.1504, 0.9806, 0.6999], ["O", 0.932, 0.2734, 0.9119], ["O", 0.3213, 0.6629, 0.8585], ["Al", 0.6827, 0.626, 0.7671], ["Al", 0.6968, 0.7842, 0.829], ["Al", 0.7432, 0.5335, 0.9381], ["O", 0.5611, 0.5209, 0.6552], ["O", 0.8551, 0.8738, 0.8522], ["Al", 0.1164, 0.1066, 0.6768], ["O", 0.4923, 0.1895, 0.7552], ["O", 0.7673, 0.9493, 0.7119], ["O", 0.3247, 0.9248, 0.7394], ["O", 0.7654, 0.7134, 0.6956], ["O", 0.6342, 0.4346, 0.9069], ["O", 0.2029, 0.8357, 0.6559], ["O", 0.3244, 0.4761, 0.7027], ["Al", 0.2732, 0.673, 0.8209], ["Al", 0.8975, 0.3828, 0.6759], ["Al", 0.2003, 0.9673, 0.8814], ["O", 0.1431, 0.3364, 0.8661], ["O", 0.1716, 0.757, 0.8183], ["O", 0.7237, 0.4864, 0.7581], ["O", 0.8621, 0.3759, 0.8627], ["O", 0.5966, 0.989, 0.7589], ["O", 0.9922, 0.4978, 0.7599], ["O", 0.4174, 0.8301, 0.8099], ["O", 0.9325, 0.983, 0.9598], ["O", 0.8103, 0.2156, 0.6594], ["Al", 0.4913, 0.4612, 0.9174], ["O", 0.4854, 0.8598, 0.9066], ["O", 0.4594, 0.5872, 0.9038], ["O", 0.0642, 0.7983, 0.7546], ["O", 0.6447, 0.6268, 0.8051], ["Nb", 0.9042, 0.2409, 0.869], ["O", 0.6945, 0.8992, 0.8008], ["O", 0.1859, 0.4948, 0.8099], ["O", 0.9112, 0.084, 0.7614], ["O", 0.8752, 0.6086, 0.8676], ["O", 0.772, 0.7082, 0.913], ["Al", 0.621, 0.3341, 0.735], ["O", 0.9431, 0.1467, 0.8385], ["O", 0.021, 0.396, 0.7024], ["O", 0.8913, 0.5136, 0.9175], ["O", 0.5634, 0.42, 0.7105], ["Al", 0.7963, 0.8737, 0.6814], ["O", 0.4598, 0.8352, 0.7078], ["O", 0.3383, 0.689, 0.9589], ["O", 0.1771, 0.691, 0.9069], ["O", 0.6489, 0.6279, 0.8581], ["Al", 0.0048, 0.0282, 0.8385], ["O", 0.1922, 0.3158, 0.9621], ["O", 0.3796, 0.3521, 0.7555], ["O", 0.7731, 0.3274, 0.8003], ["Al", 0.4735, 0.6269, 0.867], ["O", 0.7805, 0.9602, 0.9156], ["O", 0.1579, 0.0866, 0.8632], ["O", 0.2968, 0.1233, 0.9627], ["O", 0.1405, 0.28, 0.6589], ["O", 0.5495, 0.4874, 0.9553], ["Al", 0.1494, 0.4886, 0.7708], ["O", 0.2614, 0.1146, 0.6542], ["Nb", 0.3391, 0.2135, 0.7825], ["Al", 0.6157, 0.1649, 0.677], ["O", 0.4735, 0.9763, 0.9596], ["Al", 0.655, 0.9293, 0.8874], ["Al", 0.3162, 0.7623, 0.7315], ["Al", 0.331, 0.7893, 0.8834], ["O", 0.6356, 0.8148, 0.9605], ["Al", 0.1803, 0.9527, 0.7365], ["O", 0.3356, 0.3002, 0.9102], ["O", 0.5421, 0.0002, 0.6544], ["O", 0.6591, 0.3274, 0.658], ["Al", 0.5014, 0.8354, 0.6718], ["Nb", 0.7516, 0.9263, 0.7531], ["O", 0.5915, 0.8127, 0.8577], ["Al", 0.6195, 0.265, 0.8186], ["Al", 0.0802, 0.1776, 0.7471], ["O", 0.014, 0.9392, 0.8081], ["O", 0.8535, 0.4879, 0.7002], ["O", 0.0789, 0.1416, 0.9165], ["Nb", 0.0576, 0.8094, 0.795], ["O", 0.0351, 0.5207, 0.6535], ["O", 0.1348, 0.3478, 0.7537], ["O", 0.3104, 0.9146, 0.8617], ["Al", 0.0041, 0.5284, 0.722], ["Al", 0.283, 0.9956, 0.6767], ["O", 0.9029, 0.6361, 0.801], ["O", 0.0353, 0.8291, 0.89], ["Al", 0.4969, 0.8328, 0.9449], ["Al", 0.7936, 0.8256, 0.9412], ["Al", 0.8249, 0.7347, 0.876], ["O", 0.443, 0.079, 0.6938], ["O", 0.8266, 0.687, 0.9621], ["Al", 0.507, 0.058, 0.7337], ["O", 0.8602, 0.2012, 0.9606], ["Al", 0.2272, 0.21, 0.9409], ["Al", 0.8886, 0.3679, 0.9409], ["O", 0.3047, 0.0197, 0.9117], ["O", 0.5057, 0.3287, 0.8054], ["Al", 0.5795, 0.9644, 0.7978], ["O", 0.8136, 0.8022, 0.7609], ["O", 0.3416, 0.6961, 0.6554], ["O", 0.1601, 0.6744, 0.7075], ["O", 0.7431, 0.3805, 0.9591], ["Al", 0.3537, 0.9442, 0.8226], ["O", 0.9541, 0.9775, 0.6593], ["O", 0.8518, 0.6269, 0.6515], ["O", 0.5584, 0.6313, 0.745], ["Al", 0.2269, 0.3807, 0.8304], ["Al", 0.189, 0.232, 0.8862], ["Al", 0.8502, 0.48, 0.7818], ["O", 0.669, 0.2161, 0.7155], ["Al", 0.747, 0.4382, 0.8776], ["Al", 0.1546, 0.3554, 0.6962], ["O", 0.7224, 0.098, 0.8744], ["Al", 0.1794, 0.6737, 0.6692], ["O", 0.6507, 0.83, 0.6573], ["O", 0.4047, 0.4779, 0.8416], ["Nb", 0.7057, 0.5411, 0.6794], ["Al", 0.5671, 0.4824, 0.8313], ["Al", 0.4448, 0.4796, 0.7269], ["O", 0.1848, 0.8217, 0.9605], ["O", 0.2797, 0.0159, 0.7994], ["Al", 0.3227, 0.9896, 0.9469], ["O", 0.0897, 0.1809, 0.7084], ["O", 0.0408, 0.5075, 0.9609], ["O", 0.2761, 0.6532, 0.7608], ["O", 0.1742, 0.089, 0.7552], ["O", 0.2225, 0.2472, 0.8085], ["O", 0.5409, 0.0814, 0.8189], ["Al", 0.1759, 0.6651, 0.9459], ["O", 0.6246, 0.3686, 0.8495], ["Al", 0.9202, 0.1169, 0.9339]]}, "definitions": "The barrier for holes is the channel's valence edge less the insulator's, and that for electrons is the insulator's conduction edge less the channel's. By our own rule, the glass's valence edge passes over one filled level for every 20 anions, which in oxides usually puts it 0.2 to 0.7 eV under the highest, and with nitrogen can put it further. Its conduction edge passes over up to as many empty levels that are spread over fewer than ten atoms.", "run_times": ["r²SCAN and HSE06 on the channel's crystal (4 atoms): 11 s on 16 vCPUs (Intel Xeon).", "melt, quench and vibrations of the glass with PET-MAD, 6 runs (120 atoms): 2,654 to 5,078 s each on 4 vCPUs (AMD EPYC).", "r²SCAN relaxation of the glass in the DFT code, 6 runs (120 atoms): 116 to 517 s each on 16 vCPUs (AMD EPYC, Intel Xeon).", "levels of the glass in the DFT code, once with HSE06 and twice with dielectric-dependent PBE0, 6 runs (120 atoms): 138 to 268 s each on 16 vCPUs (AMD EPYC).", "melt and quench of the insulator on the channel with PET-MAD, 10 runs (302 atoms): 1,630 to 3,047 s each on 16 vCPUs (AMD EPYC).", "r²SCAN relaxation of the stack in the DFT code, 10 runs (392 atoms): 337 to 1,024 s each on 16 vCPUs (AMD EPYC, Intel Xeon)."]}